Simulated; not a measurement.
{"material": "amorphous Si₉₅Sc₅ oxynitride with 33% N", "family": "silicate, aluminate and oxynitride glasses", "design": {"Al": 0, "Mg": 0, "Sr": 0, "La": 0, "Y": 0, "Sc": 5, "Ta": 0, "Ti": 0, "nitrogen": 33}, "nominal_atomic_percent": {"Si": 35.25, "Sc": 1.85, "O": 42.14, "N": 20.76}, "method": "A learned potential (a NEP fitted to r²SCAN) cooled 16 melts of about 399 atoms from 4259 K at 7 K/ps in LAMMPS. Anions were kept from pairing in the melts, and any percentage of N in the name is of the anions. The densities and neighbours are the potential's, at 300 K, over the 16 that stayed amorphous. The mean coordination counts the anions around a cation, which lie within 2.75 Å of Sc and 2.1 Å of Si, or 0.1 Å more for nitrogen. The neighbours are counted in the same way. The rest are means over small cells, which the potential quenched faster. r²SCAN in the DFT code relaxed the atoms without spin, in a cell whose volume the potential had set, and HSE06 was run on the result. A gap lies between a cell's highest filled and lowest empty levels at Γ, so tail and defect states count. The formation energy is from the elements' crystals and O₂ and N₂ molecules, with no correction. The quench is many orders of magnitude faster than any real melt's, and the glass has no hydrogen or pores, so a deposited film may be denser or lighter. This composition may crystallise, unmix or lose nitrogen when it is really melted.", "check_against_measurements": {"summary": "This method's density was compared with 56 measurements on bulk silicate, aluminate and oxynitride glasses, of which 23 were new after the potential's last refit. It was 4% low on average and 11% low at worst, in the only glass with Ta, and a change between two glasses was off by 3.7% (root mean square). Only one glass had Ti, and every one with nitrogen also had Mg, Sr, Sc, Y or La. The number density is the same quantity over the known mean mass, so it has the same errors. No deposited film was compared, and nor was any gap, formation energy or coordination number.", "properties": {"density": {"bar": "met", "least_change_taken_as_resolved": "8%"}, "number density": {"bar": "met", "least_change_taken_as_resolved": "8%"}}}, "density_g_per_cm3": {"mean": 2.631, "standard_error": 0.012}, "atoms_per_nm3": {"mean": 77.725, "standard_error": 0.37}, "mean_coordination": {"mean": 4.058, "standard_error": 0.004}, "formation_energy_ev_per_atom": {"mean": -2.212, "standard_error": 0.01}, "r2scan_gap_ev": {"mean": 3.297, "standard_error": 0.226}, "hse06_gap_ev": {"mean": 4.371, "standard_error": 0.208}, "each_glass_density_g_per_cm3": [2.613, 2.559, 2.557, 2.655, 2.685, 2.607, 2.697, 2.691, 2.631, 2.705, 2.632, 2.578, 2.605, 2.576, 2.649, 2.648], "neighbours": {"Sc": {"O": {"number": 3.458, "distance_angstrom": 2.163}, "N": {"number": 1.661, "distance_angstrom": 2.243}}, "Si": {"O": {"number": 2.317, "distance_angstrom": 1.636}, "N": {"number": 1.685, "distance_angstrom": 1.738}}}, "small_cells": {"asked": 6, "relaxed": 6, "with_hse06": 6, "whose_relaxation_ended_early": 0, "with_crystalline_order": 0}, "run_times": ["a learned potential's quench at 7 K/ps in LAMMPS, 4 melts to a run, 4 runs (396 to 399 atoms): 4,811 to 4,943 s each on 4 vCPUs (AMD EPYC).", "a learned potential's quench of 6 small cells in LAMMPS (81 atoms): 201 s on 4 vCPUs (Intel Xeon).", "r²SCAN relaxation, 6 runs (78 to 81 atoms): 22 to 87 s each on 16 vCPUs (AMD EPYC, Intel Xeon).", "r²SCAN single point, 6 runs (78 to 81 atoms): 6 to 14 s each on 16 vCPUs (AMD EPYC, Intel Xeon).", "HSE06 single point, 6 runs (78 to 81 atoms): 13 to 37 s each on 16 vCPUs (AMD EPYC, Intel Xeon)."]}